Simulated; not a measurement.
{"formula": "BaGeB2Se6", "space_group": "P1", "property": "Seebeck coefficient against doping and temperature", "of": {"carriers": "holes"}, "method": {"name": "Boltzmann equation at a constant relaxation time, on r²SCAN's bands with spin–orbit coupling", "program": "The DFT code and BoltzTraP2 26.3.1", "known_error": "In our only tests with gaps over 1 eV in r²SCAN, on three oxides and TiCoSb, whose gaps reach 2.2 eV, it fell short of all 14 measured coefficients, typically by a third."}, "notes": ["BoltzTraP2 interpolated the bands from 492 k-points that symmetry leaves distinct, and misses further points near the edges by about 1 meV.", "Each mass is that of one parabolic band with as many holes and the same conductivity or Seebeck coefficient.", "The values without an axis are for grains of all orientations side by side. In so low a symmetry the axes are the conductivity's principal ones, which are found anew at each doping and temperature.", "While one sign of carrier conducts, the coefficient depends on how the relaxation time changes with energy, and not on its length. The second set of values has scattering in proportion to the density of states, which in doped crystals missed measurements by more, nearly always falling short, and sometimes had the wrong sign.", "The highest power factor is sought among the dopings of 10¹⁷ to 10²¹ per cm³ that give the coefficient the carriers' own sign, and leave the Fermi level within 0.5 eV of the gap.", "Doping only moves the Fermi level in the static crystal's bands, which is crude at 10²¹ per cm³. Phonon drag and polarons are left out, and whether the crystal can be so doped or so heated isn't calculated.", "The remaining notes are on the crystal's structure and ground state.", "The gap in r²SCAN is typically 20 to 30% too narrow, by our tests."], "structure": {"cell": {"a": 6.151, "b": 6.289, "c": 6.422, "alpha": 102.78, "beta": 98.16, "gamma": 100.88}, "sites": [["Ba", "1a", 0, 0, 0], ["Ge", "1a", 0.4555, 0.2016, 0.5928], ["B", "1a", 0.185, 0.6051, 0.4301], ["B", "1a", 0.6118, 0.4665, 0.1904], ["Se", "1a", 0.1144, 0.3165, 0.5376], ["Se", "1a", 0.3106, 0.565, 0.1492], ["Se", "1a", 0.3901, 0.8558, 0.6922], ["Se", "1a", 0.5648, 0.1526, 0.2479], ["Se", "1a", 0.7351, 0.4302, 0.8992], ["Se", "1a", 0.8817, 0.7108, 0.3939]], "relaxed_in": "r²SCAN", "starting_structure": "a guess, made by putting other elements into another crystal's structure, and relaxing or resizing it with learned potentials"}, "values": {"net_doping_per_cm3": [1e+18, 1e+19, 1e+20, 1e+21], "seebeck_coefficient_microvolt_per_K": {"300 K": [577, 384, 216, 91], "600 K": [709, 511, 316, 137], "900 K": [754, 556, 359, 166]}, "seebeck_coefficient_with_scattering_by_density_of_states_microvolt_per_K": {"300 K": [440, 247, 84, 20], "600 K": [589, 392, 202, 60], "900 K": [666, 468, 273, 101]}, "seebeck_coefficient_by_axis_microvolt_per_K": {"best conducting": {"300 K": [575, 381, 212, 86], "600 K": [701, 503, 309, 128], "900 K": [745, 546, 349, 154]}, "second": {"300 K": [582, 388, 218, 100], "600 K": [719, 521, 327, 150], "900 K": [767, 569, 372, 179]}, "third": {"300 K": [588, 397, 242, 111], "600 K": [739, 541, 347, 164], "900 K": [788, 590, 393, 200]}}, "conductivity_over_relaxation_time_1e18_per_ohm_m_s": {"300 K": [0.028, 0.27, 2.4, 16], "600 K": [0.017, 0.17, 1.6, 13], "900 K": [0.012, 0.12, 1.2, 9.8]}, "conductivity_over_relaxation_time_by_axis_1e18_per_ohm_m_s": {"best conducting": {"300 K": [0.059, 0.58, 5.2, 34], "600 K": [0.034, 0.34, 3.3, 25], "900 K": [0.023, 0.23, 2.3, 19]}, "second": {"300 K": [0.018, 0.18, 1.6, 11], "600 K": [0.011, 0.11, 1.1, 9.0], "900 K": [0.0085, 0.085, 0.84, 7.4]}, "third": {"300 K": [0.0059, 0.058, 0.52, 4.5], "600 K": [0.0043, 0.043, 0.42, 3.8], "900 K": [0.0036, 0.036, 0.35, 3.2]}}, "fermi_level_below_the_valence_band_top_eV": {"300 K": [-0.1, -0.04, 0.03, 0.13], "600 K": [-0.29, -0.17, -0.05, 0.1], "900 K": [-0.5, -0.32, -0.14, 0.05]}, "conductivity_mass_in_electron_masses": {"300 K": [1.0, 1.0, 1.2, 1.7], "600 K": [1.7, 1.7, 1.8, 2.2], "900 K": [2.4, 2.4, 2.4, 2.9]}, "seebeck_mass_in_electron_masses": {"300 K": [1.9, 2.0, 2.4, 3.2], "600 K": [2.6, 2.7, 2.7, 2.7], "900 K": [2.5, 2.5, 2.5, 2.4]}, "highest_power_factor_over_relaxation_time_1e10_W_per_m_K2_s": {"300 K": 15, "600 K": 26, "900 K": 27}, "doping_at_that_power_factor_per_cm3": {"300 K": 5e+20, "600 K": 6e+20, "900 K": 7e+20}, "seebeck_coefficient_at_that_power_factor_microvolt_per_K": {"300 K": 129, "600 K": 178, "900 K": 191}, "gap_of_these_bands_eV": 2.06}, "ground_state": {"method": "r²SCAN", "program": "dft", "energy_above_hull_meV_per_atom": 0, "magnetic_order": "none"}, "notes_on_the_results": {"notes": ["The bands have a gap of 2.06 eV, against a gap of 2.15 eV without spin–orbit coupling.", "Within 0.3 eV of their top, the valence bands have maxima at Γ (one valley), at a point near k = (0.28, 0.23, 0.25) (2 valleys, in one spin–orbit branch, 0.07 eV lower), at a point near k = (0.3, 0.25, 0.23) (2 valleys, in one spin–orbit branch, 0.11 eV lower), at Γ (one valley, 0.22 eV lower) and further off at other points. Here k is in the reciprocal axes of the conventional cell. Valleys with a barrier of under 15 meV between them count as one. Where the coupling parts the spins, a valley that is named for a point may lie beside it."]}, "run_times": {"this_property": ["r²SCAN+SOC single point with band energies, 4 runs (10 atoms, 48 k-points): from 62 s (bands at 91 k-points) to 2.4 min (bands at 154 k-points) on 16 vCPUs (Intel Xeon), summing to 7.2 min.", "BoltzTraP2, band interpolation and Boltzmann transport (10 atoms, 16 bands, 492 irreducible k-points): 10 s on 4 vCPUs (AMD EPYC).", "BoltzTraP2, band interpolation and search for valleys (10 atoms, 16 bands, 492 irreducible k-points): 6 s on 4 vCPUs (AMD EPYC).", "Together these used 1.9 vCPU-hours."]}}